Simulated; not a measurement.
{"property": "core-level binding energies and their shifts (XPS)", "surface": "hydroxylated α-Al₂O₃(0001), with 15.3 bridging OH per nm²", "species": "What this step leaves on the surface.", "step": "Later ligand exchange, on hydroxylated α-Al₂O₃(0001), with 15.3 bridging OH per nm²: first Si(OEt)₄ binds at O–H and loses OEt as EtOH; and in this step the grafted group loses OEt as EtOH to another O–H", "equation": "O–H* + O–Si(OEt)₃* → (O)₂Si(OEt)₂* + EtOH", "notation": "A star marks what is bound to the surface. The atoms before a grafted atom count the surface's hydrogens that its ligands have taken, and it may be bonded to more. OEt is ethoxo.", "molecules": ["Si(OEt)₄, tetraethoxysilane (TEOS)", "EtOH, ethanol"], "structure_from": "r²SCAN+rVV10 in our DFT code relaxed it, after a search with a learned potential. In that functional the step's energy is +1.04 eV, where a negative one is downhill. That doesn't show that the step occurs, and the product may have lower forms.", "series": ["Core levels after a step on several surfaces: first Si(OEt)₄ binds at X–H and loses OEt as EtOH; and in this step the grafted group loses OEt as EtOH to another X–H, changing the surface", "Core levels after a step on hydroxylated α-Al₂O₃(0001), with 15.3 bridging OH per nm²: first SiL₄ binds at O–H and loses L as HL; and in this step the grafted group loses L as HL to another O–H, changing the ligand L", "Core levels after a step on hydroxylated α-Al₂O₃(0001), with 15.3 bridging OH per nm²: Si(OEt)₄ loses one OEt after another, the first as it arrives from the gas, changing the number of ligands already lost"], "slab": "The slab was cut from the bulk crystal, with 4 Al–O₃–Al layers, of which the lowest is held. Each outer Al was replaced by three H. Its back is bare and relaxed. Here its cell has 49 Al, 86 O, 29 H, Si and 4 C in all, on 1.37 nm², which makes 0.73 of the added species per nm².", "definition": "A binding energy is the energy that takes one electron out of that atom's core shell, with the other electrons relaxed and the nuclei held, as in the main line of an X-ray photoelectron spectrum (XPS). It counts from the clean face's vacuum level, with the substrate's own lines held where they are on the clean face, as spectra are aligned in practice. A measured spectrum counts from the sample's Fermi level, and so lies several eV lower, so it's the distances between the lines here, the substrate's included, that compare with one. A shift is this line less the other, so that a positive one is a higher binding energy. Its initial-state part is the change in the depth of the shell's Kohn–Sham level without a hole, and its final-state part is the rest, which is negative where the hole is better screened. Satellites, multiplets and vibrations are left out.", "method": "Plane-wave PAW DFT in VASP 6.6.1, in r²SCAN, HSE06 and PBEsol, all on that one structure, with a cutoff of 450 eV, real-space projectors, Gaussian smearing of 0.05 eV, the Γ point, and the Coulomb kernel cut off across the vacuum. The PAW files are Al_GW, O, H, Si_GW and C. Each energy is the difference of two self-consistent total energies, with and without the hole (ΔSCF). The hole is spherical and has no spin, and the rest of the core is frozen. The runs have no spin. The electron leaves the slab. Our own classical correction turns the thin slab, with a hole in every cell, into a thick solid with one hole. It treats the hole as a charge in a layered dielectric (after Komsa and Pasquarello, Phys. Rev. Lett. 110, 095505, 2013), whose permittivity is the slab's own answer to a field in r²SCAN. With a hole the bands' fillings are held, with few or no empty bands, so VASP's warnings of too few bands and of their order are expected. The energy is minimised until a step gains under 3 meV, or for at most 16 steps (twice, if those still gain over 30), in PBEsol from the ground state's orbitals, and then in each other functional from the last one's. That aims at the state which grows out of the ground state, though where the hole pulls an empty level down, electrons can drift into it. Charges are Bader's, from critic2, and count the hole's own. They're only a rough guide to a shift, since a hole makes its atom's basin swell, and the border between two atoms of one element moves easily. So a species' gain of Bader electrons overstates what the hole draws from the slab, most of all where its atom is bonded to the surface. A bond here is a distance within about 0.4 Å of the sum of two covalent radii. For H that is 0.3 Å, so a line's fragment may be named without an H that bridges to the surface.", "scale": "The calculation gives only differences, so each functional is made to match one measured line of each element, which no shift depends on: Si 2p3/2 at 107.1 eV in SiH4 gas (our estimate from the 107.3 eV that Ozaki et al., 2016 give for Si 2p, which we take for the doublet's centre); O 1s at 539.9 eV in H2O gas (as given by Ozaki et al., 2016); C 1s at 290.84 eV in CH4 gas (as given by Wang and Chong, 2025); Al 2p3/2 at 72.7 eV from the Fermi level in aluminium (as given by Preobrajenski et al., 2021), with HSE06 made to match r²SCAN on AlCl3 gas instead. ", "known_errors": "Our lab check was on OH, water and small molecules on oxides, half of them on TiO₂. r²SCAN missed 14 measured shifts between two lines of one element in one sample by 0.30 eV on average, or 11% of their mean size (HSE06 by 0.31 eV and PBEsol by 0.29 eV), and by 1.1 at most, and had the right sign in 14 of the 14 of 0.2 eV or more. It missed 4 distances between lines of unlike elements by 0.34 eV on average, or 0.16% (HSE06 by 0.26 eV and PBEsol by 0.53 eV), and by 0.5 at most. That met our own marks. It had no case like this one, with such a species on this sort of substrate, so these values' errors may be larger. The scale of Al is set in a metallic crystal, and carries over to other materials less well. On such scales r²SCAN's binding energies of gases were off from measurements by -0.1 to +0.1 eV for Sn, -1.2 to -0.3 eV for Ti, -1.1 to -0.3 eV for Cr, +0.3 to +0.4 eV for Fe and +0.2 to +0.9 eV for Co (at most 0.3%), and no other element was tested. A distance between such a line and another element's has that error too, and shifts between like compounds should be surer. On the molecules by which we chose the PAW files, r²SCAN's shifts differed on average from those of all-electron PySCF, whose whole core relaxes, by 0.18 eV for Si (7%; 6 molecules; 0.11 eV in the final-state part alone), 0.03 eV for O (2%; 8 molecules; 0.05 eV in the final-state part alone), 0.05 eV for C (1%; 10 molecules; 0.03 eV in the final-state part alone) and 0.15 eV for Al (6%; 6 molecules; 0.09 eV in the final-state part alone). In tests on a few insulators and semiconductors, a line moved by 0.03 eV on average and 0.16 at most with the holes twice as far apart, at the same coverage (21 holes, in PBEsol); by 0.03 eV on average and 0.10 at most with a thicker slab (9 holes, in PBEsol); by 0.01 eV on average and 0.08 at most with a finer k-mesh (15 holes, in PBEsol); by 0.03 eV on average and 0.13 at most with a cutoff of 600 eV and exact projectors (9 holes, in r²SCAN). Between our thin slabs of one compound, the distance of the substrate's own lines from each other varies by up to about 0.4 eV (0.7 in SrTiO₃). No shift of a surface species from a free molecule was checked against measurements, and such a one also has the error of the face's vacuum level. The lines are for this coverage, and include the field of the species in the other cells. In three PBEsol tests outside metals, a quarter of the coverage moved a line by 0.14 to 0.37 eV, or 14 to 27% of the species' change to the vacuum level. A line also depends on its structure: bonds 0.02 Å shorter moved one molecule's Hf 4f by 0.22 eV.", "substrate": {"about": "Its own lines are of a hole on one atom near the clean slab's middle, which is only 4 Å under its outermost atoms, moved by their initial-state shifts to the mean of that element's atoms there.", "binding_energy_eV": {"Al 2p3/2": {"r²SCAN": 77.52, "HSE06": 77.42, "PBEsol": 77.28}, "O 1s": {"r²SCAN": 534.24, "HSE06": 534.16, "PBEsol": 534.34}}, "standard_deviation_of_those_atoms'_levels_in_r²SCAN_eV": {"Al": 0.13, "O": 0.04}, "electronic_permittivity_in_the_slab's_middle_in_r²SCAN": 3.1, "change_of_the_vacuum_level_from_the_clean_face's_in_r²SCAN_eV": 0.07}, "lines": [{"line": "Si 2p3/2", "atom": "Si1", "which_is": "Si in C4H10O2Si, bonded to 2 O, and to 2 O of the surface", "atoms_like_it_with_itself": 1, "bond_lengths_ang": {"O": [1.64, 1.66], "surface O": [1.6, 1.63]}, "height_over_the_clean_face's_outermost_heavy_atom_ang": 1.2, "binding_energy_eV": {"r²SCAN": 106.42, "HSE06": 106.43, "PBEsol": 106.24}, "shifts": [{"from": "free Si(OEt)4's Si bonded to 4 O", "eV": {"r²SCAN": -1.08, "HSE06": -1.12, "PBEsol": -1.11}, "initial-state_part_in_r²SCAN_eV": -0.21, "final-state_part_in_r²SCAN_eV": -0.87}], "in_r²SCAN": {"bader_charge_without_and_with_the_hole_e": [3.2, 3.41], "species'_gain_of_bader_electrons_with_the_hole": 0.43, "correction_for_the_hole's_images_already_included_eV": 2.39}}, {"line": "O 1s", "atom": "O2", "which_is": "O in C4H10O2Si, bonded to C and Si", "atoms_like_it_with_itself": 2, "bond_lengths_ang": {"C": [1.44], "Si": [1.64]}, "hydrogen_bonds": ["accepted from O, 1.91 Å from the H"], "height_over_the_clean_face's_outermost_heavy_atom_ang": 2.2, "binding_energy_eV": {"r²SCAN": 536.65, "HSE06": 536.62, "PBEsol": 536.73}, "shifts": [{"from": "the substrate's own line", "eV": {"r²SCAN": 2.41, "HSE06": 2.46, "PBEsol": 2.39}, "initial-state_part_in_r²SCAN_eV": 1.79, "final-state_part_in_r²SCAN_eV": 0.62}, {"from": "free Si(OEt)4's O bonded to C and Si", "eV": {"r²SCAN": -0.91, "HSE06": -0.93, "PBEsol": -0.94}, "initial-state_part_in_r²SCAN_eV": -0.08, "final-state_part_in_r²SCAN_eV": -0.83}], "in_r²SCAN": {"bader_charge_without_and_with_the_hole_e": [-1.39, -0.79], "species'_gain_of_bader_electrons_with_the_hole": 0.15, "range_of_the_like_atoms'_initial-state_shifts_from_this_one_eV": [0.0, 0.05], "correction_for_the_hole's_images_already_included_eV": 2.51}}, {"line": "C 1s", "atom": "C3", "which_is": "C in C4H10O2Si, bonded to 2 H, O and C", "atoms_like_it_with_itself": 2, "bond_lengths_ang": {"H": [1.1, 1.1], "O": [1.44], "C": [1.51]}, "height_over_the_clean_face's_outermost_heavy_atom_ang": 3.0, "binding_energy_eV": {"r²SCAN": 291.14, "HSE06": 291.17, "PBEsol": 291.09}, "shifts": [{"from": "free Si(OEt)4's C bonded to 2 H, O and C", "eV": {"r²SCAN": -0.86, "HSE06": -0.87, "PBEsol": -0.9}, "initial-state_part_in_r²SCAN_eV": -0.07, "final-state_part_in_r²SCAN_eV": -0.79}], "in_r²SCAN": {"bader_charge_without_and_with_the_hole_e": [0.5, -0.56], "species'_gain_of_bader_electrons_with_the_hole": 0.12, "range_of_the_like_atoms'_initial-state_shifts_from_this_one_eV": [0.0, 0.07], "correction_for_the_hole's_images_already_included_eV": 2.6}}, {"line": "C 1s", "atom": "C4", "which_is": "C in C4H10O2Si, bonded to 3 H and C", "atoms_like_it_with_itself": 2, "bond_lengths_ang": {"H": [1.09, 1.09, 1.09], "C": [1.51]}, "height_over_the_clean_face's_outermost_heavy_atom_ang": 3.3, "binding_energy_eV": {"r²SCAN": 289.44, "HSE06": 289.44, "PBEsol": 289.41}, "shifts": [{"from": "free Si(OEt)4's C bonded to 3 H and C", "eV": {"r²SCAN": -0.99, "HSE06": -1.0, "PBEsol": -1.03}, "initial-state_part_in_r²SCAN_eV": -0.29, "final-state_part_in_r²SCAN_eV": -0.7}], "in_r²SCAN": {"bader_charge_without_and_with_the_hole_e": [-0.03, -1.12], "species'_gain_of_bader_electrons_with_the_hole": 0.09, "range_of_the_like_atoms'_initial-state_shifts_from_this_one_eV": [0.0, 0.18], "correction_for_the_hole's_images_already_included_eV": 2.64}}, {"line": "O 1s", "atom": "O5", "which_is": "surface O bonded to 2 Al, and to Si of the species", "atoms_like_it_with_itself": 2, "bond_lengths_ang": {"Al": [1.82, 2.11], "species Si": [1.6]}, "hydrogen_bonds": ["accepted from O, 2.17 Å from the H"], "height_over_the_clean_face's_outermost_heavy_atom_ang": 0.1, "binding_energy_eV": {"r²SCAN": 535.26, "HSE06": 535.17, "PBEsol": 535.32}, "shifts": [{"from": "the substrate's own line", "eV": {"r²SCAN": 1.02, "HSE06": 1.01, "PBEsol": 0.98}, "initial-state_part_in_r²SCAN_eV": 0.67, "final-state_part_in_r²SCAN_eV": 0.35}], "in_r²SCAN": {"bader_charge_without_and_with_the_hole_e": [-1.64, -0.93], "correction_for_the_hole's_images_already_included_eV": 2.28}}], "agreement_of_the_functionals": {"shifts_whose_sign_they_agree_on": 6, "shifts_whose_sign_they_disagree_on": 0, "their_mean_span": "0.04 eV, or 4% of the shifts' mean size"}, "clean_face's_top_atoms'_binding_energies_in_r²SCAN_eV": ["O bonded to H and 2 Al, 0.0 Å deep: 535.89", "O bonded to 4 Al, 2.2 Å deep: 534.48"], "structure": {"about": "In Å, with z along the outward normal. The atoms with lines are numbered, and the rest of the species and the slab's nearest atoms follow.", "cell_ang": [[12.576, 0.0, 0.0], [-6.288, 10.891, 0.0], [0.0, 0.0, 21.0]], "atoms": ["Si1 0.00 0.00 0.00", "O2 1.04 0.78 1.00", "C3 1.95 0.04 1.83", "C4 3.18 0.88 2.08", "O5 0.61 -1.03 -1.06", "H 3.88 0.34 2.72", "H 3.68 1.10 1.13", "H 2.91 1.82 2.56", "H 2.23 -0.89 1.34", "H 1.44 -0.21 2.77", "C -3.18 -0.65 2.05", "C -1.77 -0.09 2.01", "O -1.01 -0.81 1.03", "H -3.69 -0.47 1.10", "H -3.16 -1.72 2.25", "H -3.75 -0.16 2.84", "H -1.79 0.97 1.76", "H -1.27 -0.20 2.98", "O -0.83 0.97 -1.01", "H -1.85 -1.38 -0.38", "Al 1.01 -2.50 -2.07", "H 1.84 1.85 -0.38", "Al -0.82 -0.47 -2.52", "H 2.58 -0.14 -1.23", "H 2.77 -2.59 -0.37", "H -4.22 -2.37 -0.39", "O -3.89 0.58 -1.20", "O 1.72 1.71 -1.33", "O -1.97 -1.42 -1.34", "O 4.21 2.15 -1.22", "O -0.36 -2.05 -3.35", "O -0.13 -3.64 -1.21", "O 2.54 -2.97 -1.22", "O 2.11 -1.55 -3.33", "O 3.48 -0.51 -1.21", "O 0.38 0.69 -3.34", "H -3.16 1.22 -1.17", "O -4.62 -2.08 -1.21", "Al 0.12 2.15 -2.08", "H 0.24 -3.91 -0.37", "H -6.31 0.33 -0.34", "H 4.97 2.75 -1.19"]}, "run_times": ["the ground state of a slab in VASP, in PBEsol and then r²SCAN and then HSE06, with its answer to a field (169 atoms): 2,342 s on 16 vCPUs (AMD EPYC).", "a core hole of a slab in VASP, in PBEsol and then r²SCAN and then HSE06, 5 runs (169 atoms): 1,106 to 1,676 s each on 16 vCPUs (AMD EPYC, Intel Xeon)."]}